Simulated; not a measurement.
{"formula": "BaAg2SiSe3S", "space_group": "Cm", "property": "refractive index and optical absorption", "method": {"name": "r²SCAN+rVV10 by independent particles, moved to HSE06's gap, without excitons, local fields, phonons or spin–orbit coupling", "program": "dft", "known_error": "In our tests on 54 crystals with direct gaps over 1.2 eV, it missed the refractive index measured below the gap by 3% on average, while Abbe numbers were about a quarter too high, and absorption near the edge was often only half the measured."}, "notes": ["The onsets share the error of HSE06's gap. In our tests on 80 compounds of Cu or Ag, HSE06 missed the measured gap by 0.35 eV on average, and was usually too narrow.", "Coordinates of k are in the reciprocal axes of the conventional cell.", "The remaining notes are on the crystal's structure and ground state.", "r²SCAN+rVV10 puts Cu's and Ag's filled d levels too high, so such a compound's gap is typically 0.6 to 1.1 eV too narrow, and can close."], "values": {"refractive_index_at_long_wavelengths": 2.51, "electronic_permittivity": 6.29, "refractive_index_at_589_nm": 2.69, "refractive_index_at_589_nm_by_polarisation": {"at 5° from a": 2.54, "nearly perpendicular to the ab plane": 2.76, "along b": 2.78}, "birefringence_at_long_wavelengths": 0.195, "birefringence_at_589_nm": 0.24, "abbe_number": null, "onset_of_direct_absorption_at_1_per_μm_eV": 2.67, "onset_above_band_gap_eV": 1.27, "onset_of_direct_absorption_at_10_per_μm_eV": 3.24, "direct_absorption_at_589_nm_per_μm": 0, "efficiency_of_an_ideal_solar_cell_0.5_μm_thick_by_direct_absorption_percent": 4.6}, "structure": {"cell": {"a": 8.171, "b": 9.932, "c": 6.347, "beta": 129.27}, "sites": [["Ag", "4b", 0, 0.2435, 0], ["Ba", "2a", 0.4861, 0, 0.4889], ["Si", "2a", -0.0059, 0, 0.513], ["Se", "2a", 0.6525, 0, 0.1233], ["Se", "4b", 0.1473, 0.1893, 0.5059], ["S", "2a", 0.0221, 0, 0.8692]], "relaxed_in": "r²SCAN+rVV10", "starting_structure": "a calculated one from the Open Quantum Materials Database"}, "ground_state": {"method": "r²SCAN+rVV10", "program": "dft", "energy_above_hull_meV_per_atom": 11, "magnetic_order": "none"}, "notes_on_the_results": {"notes": ["Every transition is moved up by 0.54 eV, which makes the least direct gap 2.02 eV, as in HSE06. The band gap in HSE06 is 1.40 eV, and without phonons nothing is absorbed between the two.", "The transition across r²SCAN+rVV10's least direct gap, at the zone-boundary point k = (1, 0, −0.5), is forbidden or nearly so: its Kane energy 2|p|²/m is under 0.01 eV. The first transition at that point whose mean Kane energy is 1 eV or more lies 1.64 eV higher.", "Direct absorption that is under 1 per μm, but can still matter in a thick piece, begins at the least direct gap of 2.02 eV.", "Some polarisation reaches 1 per μm at 2.56 eV, and at 2.84 eV all of them do, a spread of 0.28 eV. The first polarisation lies at 11° from a and the last at 23° from c, 84° apart.", "Up to 9 eV, the mean ε₂, smoothed by 0.1 eV, has a peak of 8.8 at 6.1 eV.", "The mean index rises by 0.1980 from 656 to 486 nm, for an Abbe number of 8.6, which doesn't count, since the crystal absorbs at or near those wavelengths.", "Sunlight (AM1.5G) offers 33.0 mA/cm² above the band gap of 1.40 eV, of which a film 500 nm thick on a mirror, with no reflection at its front, absorbs 4.8 by direct transitions. With only the radiative loss of a perfect absorber with that gap, a film's efficiency would be 4.6%. With so indirect a gap a real film also absorbs with a phonon's help, as silicon does, and could be far more efficient."]}, "run_times": {"this_property": ["HSE06 single point with band energies (8 atoms, 90 k-points, bands at 1 k-point): 27 s on 16 vCPUs (AMD EPYC).", "r²SCAN+rVV10 single point with independent-particle optics (8 atoms, 168 k-points, 84-point k-mesh for the optics, 95 bands, k·p interpolation between the k-points): 83 s on 4 vCPUs (AMD EPYC).", "r²SCAN+rVV10 single point with independent-particle optics (8 atoms, 168 k-points, 1 k-point for the optics, 18 empty bands): 46 s on 4 vCPUs (AMD EPYC).", "Together these used 16 vCPU-minutes."]}}